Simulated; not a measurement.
{"fragment": "CH3NC(CH3)NCH2", "formula": "C4H8N2", "face": "RuAl(100)", "about": "Part of a network of reactions for the thermal atomic layer deposition of RuAl on itself. The slab was cut from the crystal at rev-vdW-DF2's lattice (a = 2.993 Å), and is 8.8 Å thick, with its lowest 57% of atoms held and Al outermost. In rev-vdW-DF2 it had the lowest surface energy of 8 endings of 5 low-index faces that aren't polar, each in its smallest cell, at chemical potentials midway between those of the film's equilibria with its two neighbouring solids. In rev-vdW-DF2's tests of this slab with Cl, CO and an adatom, a finer k-mesh than the energies' moved an energy of adsorption by up to 0.02 eV (0.9%), a wider cell (where the site was the same) by 0.02 eV (0.9%), and more held layers by 0.02 eV (1.2%), where the percentages are of those energies' mean size.", "method": "Plane-wave PAW DFT. rev-vdW-DF2 made the structures and vibrations, from starts that learned potentials proposed, and r²SCAN+rVV10, optB88-vdW and RPBE are single points on those structures. optB88-vdW is close kin to rev-vdW-DF2, so their agreement shows little, and RPBE has no dispersion, so it binds large fragments too weakly. A star marks what is adsorbed. Each fragment is alone in its cell on a clean face, where a film that grows is crowded and rough. Energies are electronic, with no zero-point energy unless they say so. The slab is Al48Ru36, with its lowest 48 atoms held, in a cell of 1.07 nm² by 27.5 Å, with a dipole correction. Its k-mesh is 2×2 shifted for structures and 3×3 for energies, which are extrapolated from a Gaussian smearing of 0.2 eV. Each energy had a search for lower electronic states. rev-vdW-DF2's also tested for a magnet, and the other methods have spin only where it found one. Free molecules and solids were relaxed in rev-vdW-DF2 too, in cells and meshes of their own, and each method has one cutoff for them and the slab. Atoms count as bonded within 1.22 times the sum of their covalent radii plus 0.1 Å, and hollows of different stacking aren't told apart. Wavenumbers are with the slab held still, so by the reduced mass the stretch of a bond to one of its atoms is too low, by up to about half where that atom is much the lighter.", "search": "The learned potential PET-MAD relaxed 112 starts, which were made by docking it at random sites. It then tried 96 changes to the lowest. Another learned potential relaxed 144 more starts. DFT relaxed 2 of the proposed structures.", "known_errors": ["Against 9 binding energies of H, O and small molecules on Ru, Rh and Ir, derived from measurements, the mean absolute error was 0.33 eV (29% of the mean size) in rev-vdW-DF2, 0.49 (43%) in r²SCAN+rVV10, 0.33 (29%) in optB88-vdW and 0.29 (25%) in RPBE. In rev-vdW-DF2, all of them were too strong. RPBE's error is mostly that of NH₃ and two alkanes, which it binds too weakly or not at all. In rev-vdW-DF2, 7 differences between them of over 0.2 eV (0.61 on average) were 25% off, and 100% had the right sign. So rev-vdW-DF2 missed our pass mark (0.2 eV and 25%, with differences under 50% off and 85% right in sign). Trends between faces are barely tested. No measured case had a halogen, a precursor or a large ligand, or was on Mo or a compound.", "A random 75 early fragments were searched again, about three times as hard and from another seed. In rev-vdW-DF2 that found a state over 0.1 eV lower (3% of a mean formation energy) in 6 of them, by at most 0.8 eV. The larger ones among them had had about 50 to 65 starts on PET-MAD, where later ones have 112."], "first_starts_that_became_something_else_on_PET-MAD": {"cyclo[C(CH3)N(CH3)CH2N]*": 1}, "adsorption_energy_eV": {"reaction": "CH3NC(CH3)NCH2(g) → CH3NC(CH3)NCH2*", "rev-vdW-DF2": -3.42, "r²SCAN+rVV10": -3.46, "optB88-vdW": -3.54, "RPBE": -2.34, "range": "1.20 eV, 38% of their mean size (0.12 eV without RPBE)", "signs": "agree"}, "formation_energy_eV": {"reaction": "4 CH4(g) + 2 NH3(g) → CH3NC(CH3)NCH2* + 7 H2(g)", "rev-vdW-DF2": 2.72, "r²SCAN+rVV10": 3.46, "optB88-vdW": 2.48, "RPBE": 4.44, "range": "1.96 eV, 60% of their mean size (0.98 eV without RPBE)", "signs": "agree"}, "desorption": {"about": "Whole, by detailed balance with an ideal gas, assuming that every collision sticks with no barrier, on 15 sites a nm². It may react sooner. The adsorbate's atoms vibrate harmonically on a rigid slab, with imaginary modes and those under 50 cm⁻¹ raised to that, which understates the entropy of what is loosely bound.", "°C": [200, 300, 400], "rev-vdW-DF2_zero_point_change_on_adsorbing_eV": 0.07, "free_energy_of_adsorption_at_10_Pa_eV": {"rev-vdW-DF2": [-1.88, -1.56, -1.25], "r²SCAN+rVV10": [-1.91, -1.6, -1.29], "optB88-vdW": [-2.0, -1.69, -1.38], "RPBE": [-0.8, -0.49, -0.18]}, "log10_rate_constant_per_s": {"rev-vdW-DF2": [-16.0, -9.8, -5.5], "r²SCAN+rVV10": [-16.4, -10.2, -5.8], "optB88-vdW": [-17.3, -10.9, -6.4], "RPBE": [-4.6, -0.4, 2.5], "range": [12.7, 10.5, 8.9], "range_without_RPBE": [1.3, 1.1, 0.9]}}, "in_rev-vdW-DF2": {"bonded": "C to 1 Al; N to 1 Al (×2)", "bonds_to_the_slab_Å": {"C1–Al(s)": [2.07], "N4–Al(s)": [1.97], "N10–Al(s)": [1.95]}, "own_bonds_Å": {"C1–N4": 1.49, "N4–C5": 1.34, "C5–C6": 1.51, "C5–N10": 1.34, "N10–C11": 1.46}, "bader_charge_e": -1.69, "bader_charges_e": {"C1": -0.29, "N4": -1.35, "C5": 1.0, "C6": 0.01, "N10": -1.36, "C11": 0.32}, "work_function_eV": {"clean": 3.36, "with_it": 3.1}, "largest_move_of_a_slab_atom_Å": 0.23, "wavenumbers_cm-1": "62 90 116 166 180 199 234 235 290 340 374 487 535 552 605 674 823 921 993 1004 1077 1084 1111 1130 1160 1340 1369 1390 1401 1418 1432 1443 1449 1484 2893 2897 2930 2944 2971 2978 2995 3060", "poses_and_their_eV_above_it_on_the_structures_mesh": [["C to 1 Al; N to 1 Al (×2)", 0.0], ["C to 1 Al; N to 1 Al (×2)", 0.25]], "structure_Å": "C1 0.00 0.00 2.13; H2 -0.93 0.49 2.45; H3 0.78 0.20 2.88; N4 -0.20 -1.46 1.92; C5 0.54 -2.29 2.67; C6 0.83 -1.98 4.11; H7 0.22 -1.14 4.46; H8 1.90 -1.73 4.27; H9 0.61 -2.85 4.74; N10 1.07 -3.40 2.11; C11 1.64 -4.42 2.99; H12 0.91 -4.81 3.71; H13 2.51 -4.04 3.56; H14 1.99 -5.26 2.37; Al(s) 0.52 0.61 0.22; Al(s) -1.00 -1.84 0.17; Al(s) 1.34 -3.50 0.18"}, "run_times": ["a search for a fragment's poses with the learned potential PET-MAD (98 atoms): 509 s on 16 vCPUs (AMD EPYC).", "relaxations with a learned potential, and not DFT (98 atoms): 25 s on one shared H100.", "rev-vdW-DF2 relaxation of a slab, 3 runs (84 to 98 atoms): 28 to 511 s each on 16 vCPUs (AMD EPYC, Intel Xeon).", "rev-vdW-DF2 single point on a slab, with a search for lower electronic states, 3 runs (84 to 98 atoms): 16 to 561 s each on 16 vCPUs (AMD EPYC, Intel Xeon).", "r²SCAN+rVV10 single point on a slab, with a search for lower electronic states, 2 runs (84 to 98 atoms): 105 to 146 s each on 16 vCPUs (AMD EPYC).", "optB88-vdW single point on a slab, with a search for lower electronic states, 2 runs (84 to 98 atoms): 30 to 69 s each on 16 vCPUs (AMD EPYC, Intel Xeon).", "RPBE single point on a slab, with a search for lower electronic states, 2 runs (84 to 98 atoms): 25 to 41 s each on 16 vCPUs (AMD EPYC).", "rev-vdW-DF2 force constants of an adsorbate by finite differences in the DFT code, 3 runs (98 atoms): 311 to 583 s each on 16 vCPUs (AMD EPYC)."]}